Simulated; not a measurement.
{"formula": "LiLaPu2N4", "space_group": "Cmcm", "property": "plasma frequency and Fermi velocity", "method": {"name": "r²SCAN", "program": "The DFT code and BoltzTraP2 26.3.1", "known_error": "In our tests on 28 metals, its plasma frequencies missed the measured ones by 13% in the median and were mostly too high, most of all in the magnets Fe and FeSn, at 1.7 and 2.6 times the measured."}, "notes": ["BoltzTraP2 interpolated the bands from 14288 irreducible k-points. The sums over the Fermi surface are at 300 K, without spin–orbit coupling. The plasma frequency is Drude's, unscreened. All electrons are taken to have one mean free path λ, which isn't calculated. Correlations that make electrons heavier are left out.", "In reality an actinide's 5f bands are much changed by spin–orbit coupling and by correlation, which are left out, so these figures are only a rough guide wherever those bands reach the Fermi level.", "These are the figures of the magnetic order that is given, and can change much with that order.", "The remaining notes are on the crystal's structure and ground state.", "A partly filled 5f shell has several states in r²SCAN, and a calculation can end in one that is up to 0.1 eV per atom above the lowest, with another gap and another ranking of the magnetic orders. In our tests, r²SCAN's volumes for metals with moments on plutonium ran from 6% too small to 10% too large.", "The ground state's moments on plutonium are the spins alone, without the orbital moments that spin–orbit coupling brings. The real moments on plutonium, and their order, may be quite different, and in many such metals they vanish.", "DFT can miss strong correlation in the 5f bands of plutonium, so the real states at the Fermi level may be quite different.", "r²SCAN can give a metal moments that are too large, or that the real one lacks, and can choose the wrong order."], "caution": "Some of these results are doubtful; see the notes after them.", "values": {"plasma_frequency_eV": 0.43, "rms_fermi_velocity_1e5_m_per_s": 2.18, "resistivity_times_mean_free_path_1e-16_ohm_m2": 685, "lowest_plasma_frequency_eV": 0.1, "highest_plasma_frequency_eV": 0.61, "resistivity_times_mean_free_path_along_best_axis_1e-16_ohm_m2": 384, "resistivity_times_mean_free_path_along_worst_axis_1e-16_ohm_m2": null}, "structure": {"cell": {"a": 3.523, "b": 11.356, "c": 11.372}, "sites": [["Li", "4c", 0, 0.1657, 0.25], ["La", "4c", 0, 0.8964, 0.25], ["Pu", "8f", 0, 0.3685, 0.5577], ["N", "4a", 0, 0, 0], ["N", "4c", 0, 0.5612, 0.25], ["N", "8f", 0, 0.266, 0.1106]], "relaxed_in": "r²SCAN", "starting_structure": "a calculated one from the Alexandria database"}, "ground_state": {"method": "r²SCAN", "program": "dft", "energy_above_hull_meV_per_atom": 0, "magnetic_order": "antiferromagnetic"}, "notes_on_the_results": {"notes": ["The plasma frequency is 0.61 eV along a, 0.42 along b and 0.10 along c, with a root mean square of 0.43. On their own k-mesh, these sums have 0.022 states per eV and atom at the Fermi level.", "The resistivity times λ is 384 × 10⁻¹⁶ Ω m² along a, 629 along b and 5400 along c, with a harmonic mean of 685. A product of over 999 isn't given as a value, since it is only rough, and the k-mesh's noise can make it far too low.", "These figures aren't quite converged: between the two densest k-meshes that were used, the lowest, the middle and the highest plasma frequency differ by 0.01, 0.02 and 0.03 eV, and their root mean square by 4%.", "A plasma frequency under 0.2 eV may be mostly the k-mesh's noise.", "In this method it has few carriers, whose number rests on a slight overlap of the bands, so these figures are only rough.", "The remaining notes are on the crystal's structure and ground state.", "The ground state's bands, in r²SCAN, touch or overlap only slightly, and that functional can close a real gap.", "Spin–orbit coupling takes the ground state's density of states at the Fermi level from 0.04 to 0.15 per eV per atom."]}, "run_times": {"this_property": ["r²SCAN single point with band energies, 182 runs (16 atoms, 450 k-points, spin-polarised): from 1.9 min (bands at 523 k-points) to 15 min (bands at 91 k-points) on 16 vCPUs, summing to 16 h.", "r²SCAN single point with band energies, 43 runs (16 atoms, 450 k-points, spin-polarised): from 3.8 min (bands at 550 k-points) to 11 min (bands at 549 k-points) on 32 vCPUs, summing to 5.5 h.", "BoltzTraP2, band interpolation and Boltzmann transport, 4 runs (16 atoms, 12 bands): from 3 s (91 irreducible k-points) to 15 s (1,829 irreducible k-points) on 4 vCPUs (Intel Xeon), summing to 27 s.", "BoltzTraP2, band interpolation and Boltzmann transport, 2 runs (16 atoms, 12 bands): 82 s (5,226 irreducible k-points) and 11 min (14,288 irreducible k-points) on 32 vCPUs.", "Together these used 442 vCPU-hours."]}}